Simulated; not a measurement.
{"material": "amorphous SiO₂/largely crystalline HfO₂ with an oxide layer of 75% W and 25% Pb", "family": "dipole layers between amorphous silica and largely crystalline hafnia", "design": {"dopant": "Pb", "codopant": "W", "share": 75}, "added_cations_1e14_per_cm2": {"Pb": 1.81, "W": 5.44}, "method": "Learned potentials made this structure. NEP89 quenched the two films, and PET-MAD relaxed them, and then, with every mass set to 25 u, melted the middle of the stack at 5000 K, held it at 3200 K for 4.5 ps, cooled it to 1400 K in 9 ps and then to 100 K, and relaxed it. r²SCAN at 500 eV (PAW, Γ point, dipole correction) then relaxed it for up to 12 steps, towards 0.12 eV/Å. Atoms tagged 0 stayed where the potentials put them, and those tagged 2 moved as one body. The undoped stacks' and crystalline oxides' values were calculated beforehand in the DFT code, with the same PAW files. A threshold shift is the vacuum step of a blank, which is the same stack with a layer of HfO₂, less this stack's.", "check_against_measurements": "This method missed its check: for six elements, differences between mean shifts were 0.32 V off, where 0.25 was allowed and predicting no change gives 0.44. That supports a large change's direction, and not its size. The other quantities are unchecked. No measured shift was compared for Pb. No measured shift was compared for W.", "limits": "There is no silicon channel, gate metal or fixed charge, and the layer was put at the interface by hand. The potentials have no explicit long-range electrostatics. PET-MAD's energies favour large dipoles more than r²SCAN's do, so it probably exaggerates differences between layers. The slab's free faces can set its gap. The melt's height is fixed by an assumed volume for each oxide, which the added thickness mostly repeats.", "note": "This is one small glass. Its step scatters from glass to glass by 0.6 to 1.2 V, depending on the layer, so only the mean of many is a prediction. A state's shares are as the DFT code divides it among the atoms, and another division would give other shares.", "zero_of_the_shifts": "The blank only adds HfO₂ to HfO₂, which should shift nothing, yet its vacuum step lies 0.26 ± 0.05 V from that of the stack with no layer, for an unknown cause. So the zero of these shifts is unsure by about that much, and those from the blank were mostly more negative than the measured ones.", "threshold_shift_of_all_cells_V": {"mean": -0.523, "standard_error": 0.065, "cells": 128, "mean_from_the_stack_with_no_layer": -0.258}, "r2SCAN": {"vacuum_step_hafnia_less_silica_eV": -1.442, "slab_gap_eV": 3.345, "highest_filled_state_shares": {"Si": 0.0, "O": 0.82, "Hf": 0.04, "W": 0.01, "Pb": 0.13}, "lowest_empty_state_shares": {"Si": 0.04, "O": 0.38, "Hf": 0.0, "W": 0.58, "Pb": 0.0}, "threshold_shift_V": -0.163, "largest_force_left_eV_per_angstrom": 0.077, "dopants": {"Pb": {"effective_coordination_number": 4.54, "oxygen_bond_angstrom": 2.456, "share_of_its_oxygens_on_Si": 0.0, "share_of_its_oxygens_on_Hf": 0.4}, "W": {"effective_coordination_number": 3.97, "oxygen_bond_angstrom": 1.787, "share_of_its_oxygens_on_Si": 0.24, "share_of_its_oxygens_on_Hf": 0.32}}, "Si_O_Si_bridges": 45, "oxygens_on_one_Si": 6, "O_O_bonds": 0}, "structure_from_the_learned_potentials": {"cell_angstrom": [10.5, 10.5, 31.0], "elements": "Si Si O O Si O O Si O Si Si Si O O O O Si Si O O O O Si O O O O O Si O Si O O O O O Si O Si O Si O O O O O O O O O Si O Si Si Si Si O Si O O O O O Si Si O O O O O O Si O Hf O Hf O O O O O O O O O Hf O Hf Hf O O O O O O Hf Hf O Hf Hf O O O O O O Hf Hf O Hf Hf Hf O O Hf O Hf O O Hf O Hf O O Hf Hf O Hf O O O O O O Hf O O O O Hf O Hf O O O W O W W O O O O Pb O O O O Pb O W O O O O O O O O W O W", "tags": "0110000100011010001011010101101001010110101110000001011100011110110101012221211111212112122112121111211222211121222122222222121122211122112211111111111111111111111111111111", "positions_angstrom": [[4.136, 7.156, 6.532], [7.012, 1.857, 12.698], [7.644, 2.031, 11.196], [8.192, 3.64, 8.85], [0.783, 10.255, 6.184], [3.46, 0.611, 9.216], [5.888, 6.121, 8.751], [3.988, 6.525, 11.819], [10.328, 5.417, 8.129], [1.398, 2.364, 6.678], [1.23, 7.497, 6.103], [7.341, 9.559, 12.48], [10.456, 2.141, 12.871], [1.045, 3.868, 6.254], [3.287, 2.688, 10.642], [9.166, 0.664, 9.049], [3.33, 0.616, 7.609], [4.938, 7.411, 9.148], [4.343, 7.525, 10.614], [4.761, 0.127, 7.07], [5.402, 1.674, 12.601], [5.188, 6.681, 12.862], [5.347, 4.935, 7.729], [3.301, 0.289, 11.75], [4.253, 4.158, 8.638], [7.162, 8.341, 13.528], [7.31, 9.97, 7.285], [10.255, 7.151, 12.06], [8.962, 7.632, 11.147], [4.71, 5.647, 6.413], [7.568, 3.454, 10.362], [0.608, 2.029, 8.059], [0.932, 1.259, 5.549], [1.156, 0.856, 10.351], [3.703, 7.352, 8.091], [3.889, 5.041, 11.211], [5.804, 9.42, 7.354], [5.964, 3.702, 10.426], [6.787, 6.861, 12.979], [8.168, 1.87, 6.904], [10.478, 1.575, 9.478], [9.794, 10.191, 6.78], [1.715, 10.287, 15.16], [5.881, 9.781, 11.769], [2.507, 6.909, 12.399], [0.265, 6.257, 5.66], [1.03, 7.616, 7.733], [5.348, 8.243, 6.285], [2.071, 10.156, 7.202], [5.714, 8.797, 8.857], [7.937, 3.423, 7.277], [10.214, 2.895, 10.379], [8.584, 0.428, 7.528], [2.741, 1.16, 10.518], [4.349, 3.852, 10.234], [1.148, 6.392, 11.692], [6.418, 3.913, 7.1], [10.377, 4.962, 6.567], [2.784, 7.264, 5.675], [1.315, 6.477, 10.084], [7.684, 0.459, 13.24], [8.463, 4.372, 11.374], [7.271, 5.742, 13.989], [0.256, 6.779, 8.898], [4.732, 0.2, 12.47], [8.562, 9.18, 11.467], [2.973, 2.084, 6.979], [9.448, 7.466, 9.599], [0.846, 8.879, 5.333], [7.594, 6.818, 11.534], [8.918, 4.305, 6.322], [7.962, 4.369, 14.405], [3.477, 0.301, 25.603], [10.097, 7.298, 24.139], [5.963, 2.049, 23.839], [8.601, 5.326, 21.544], [5.961, 5.548, 23.846], [3.327, 2.032, 15.234], [4.356, 7.239, 18.17], [4.58, 0.184, 22.028], [8.661, 1.777, 16.74], [1.898, 7.286, 21.907], [0.712, 9.047, 23.847], [1.739, 0.082, 18.156], [0.71, 5.549, 23.853], [0.432, 7.198, 20.33], [7.215, 9.575, 15.916], [2.184, 2.049, 25.231], [5.816, 0.21, 20.361], [8.726, 3.797, 25.608], [8.687, 2.054, 23.644], [1.9, 8.683, 19.84], [9.908, 0.315, 22.062], [3.44, 2.056, 23.647], [7.499, 0.626, 21.324], [10.097, 3.798, 24.136], [3.386, 2.109, 21.548], [4.87, 2.045, 20.113], [3.018, 9.02, 18.115], [8.946, 2.11, 21.439], [5.962, 9.048, 23.844], [9.493, 7.296, 21.96], [9.917, 3.792, 22.076], [3.438, 9.046, 23.651], [3.475, 3.798, 25.606], [8.684, 5.548, 23.651], [2.183, 5.547, 25.236], [3.122, 8.955, 21.526], [4.512, 7.374, 21.766], [8.56, 9.265, 21.601], [2.183, 9.047, 25.234], [0.659, 0.127, 19.777], [8.726, 0.301, 25.598], [8.724, 7.298, 25.609], [7.432, 9.047, 25.232], [9.988, 7.976, 15.448], [10.1, 0.299, 24.131], [6.285, 3.797, 25.657], [3.434, 5.548, 23.649], [7.434, 2.049, 25.228], [3.474, 7.298, 25.604], [4.85, 0.299, 24.133], [6.287, 0.3, 25.657], [1.034, 3.797, 25.663], [3.071, 5.492, 21.403], [7.432, 5.547, 25.234], [7.452, 3.571, 21.489], [5.939, 3.922, 20.18], [1.037, 0.299, 25.657], [1.034, 7.3, 25.667], [6.284, 7.299, 25.66], [1.875, 5.873, 19.816], [6.776, 8.775, 20.824], [9.785, 5.527, 20.028], [4.846, 3.798, 24.132], [8.686, 9.044, 23.649], [4.651, 3.837, 21.993], [6.922, 5.866, 20.527], [0.712, 2.05, 23.844], [4.847, 7.296, 24.133], [6.624, 0.16, 18.501], [5.642, 7.302, 19.909], [6.999, 7.824, 18.297], [2.224, 3.61, 21.105], [4.391, 9.236, 19.792], [0.502, 7.099, 16.609], [2.195, 7.801, 16.707], [4.393, 5.467, 17.449], [3.366, 0.333, 15.329], [9.462, 4.397, 13.775], [0.488, 5.381, 16.345], [7.399, 2.868, 19.029], [4.505, 5.443, 19.957], [9.709, 10.414, 15.342], [1.03, 4.787, 12.068], [2.96, 4.49, 17.628], [4.603, 5.683, 15.773], [7.289, 3.054, 13.717], [0.883, 4.074, 18.809], [7.836, 4.259, 16.008], [7.337, 2.841, 17.173], [5.857, 4.492, 18.014], [2.163, 0.454, 21.137], [10.42, 7.332, 18.262], [10.123, 1.813, 19.856], [9.301, 9.775, 17.652], [9.863, 9.08, 20.137], [5.944, 2.077, 16.551], [4.106, 10.178, 16.867], [10.091, 3.649, 12.152], [4.396, 10.12, 13.946], [7.56, 9.402, 17.598]]}, "structure_after_r2SCAN": {"cell_angstrom": [10.5, 10.5, 31.0], "elements": "Si Si O O Si O O Si O Si Si Si O O O O Si Si O O O O Si O O O O O Si O Si O O O O O Si O Si O Si O O O O O O O O O Si O Si Si Si Si O Si O O O O O Si Si O O O O O O Si O Hf O Hf O O O O O O O O O Hf O Hf Hf O O O O O O Hf Hf O Hf Hf O O O O O O Hf Hf O Hf Hf Hf O O Hf O Hf O O Hf O Hf O O Hf Hf O Hf O O O O O O Hf O O O O Hf O Hf O O O W O W W O O O O Pb O O O O Pb O W O O O O O O O O W O W", "tags": "0110000100011010001011010101101001010110101110000001011100011110110101012221211111212112122112121111211222211121222122222222121122211122112211111111111111111111111111111111", "positions_angstrom": [[4.136, 7.156, 6.532], [7.013, 1.808, 12.7], [7.664, 1.982, 11.204], [8.192, 3.64, 8.85], [0.783, 10.255, 6.184], [3.46, 0.611, 9.216], [5.888, 6.121, 8.751], [4.05, 6.481, 11.836], [10.328, 5.417, 8.129], [1.398, 2.364, 6.678], [1.23, 7.497, 6.103], [7.316, 9.502, 12.547], [10.631, 2.119, 12.824], [1.045, 3.868, 6.254], [3.301, 2.664, 10.644], [9.166, 0.664, 9.049], [3.33, 0.616, 7.609], [4.938, 7.411, 9.148], [4.403, 7.493, 10.638], [4.761, 0.127, 7.07], [5.4, 1.642, 12.591], [5.244, 6.581, 12.9], [5.347, 4.935, 7.729], [3.299, 0.26, 11.773], [4.253, 4.158, 8.638], [7.17, 8.281, 13.6], [7.31, 9.97, 7.285], [10.317, 7.17, 12.077], [8.987, 7.6, 11.195], [4.71, 5.647, 6.413], [7.594, 3.416, 10.373], [0.608, 2.029, 8.059], [0.932, 1.259, 5.549], [1.165, 0.828, 10.342], [3.703, 7.352, 8.091], [3.934, 5.01, 11.211], [5.804, 9.42, 7.354], [5.985, 3.646, 10.412], [6.844, 6.778, 13.071], [8.168, 1.87, 6.904], [10.49, 1.558, 9.476], [9.794, 10.191, 6.78], [1.911, 10.059, 15.53], [5.837, 9.706, 11.866], [2.562, 6.881, 12.392], [0.265, 6.257, 5.66], [1.03, 7.616, 7.733], [5.348, 8.243, 6.285], [2.071, 10.156, 7.202], [5.714, 8.797, 8.857], [7.937, 3.423, 7.277], [10.219, 2.882, 10.363], [8.584, 0.428, 7.528], [2.75, 1.136, 10.533], [4.372, 3.818, 10.23], [1.192, 6.391, 11.68], [6.418, 3.913, 7.1], [10.377, 4.962, 6.567], [2.784, 7.264, 5.675], [1.335, 6.482, 10.07], [7.659, 0.416, 13.274], [8.491, 4.317, 11.393], [7.342, 5.677, 14.112], [0.256, 6.779, 8.898], [4.711, 0.178, 12.534], [8.528, 9.131, 11.517], [2.973, 2.084, 6.979], [9.449, 7.437, 9.634], [0.846, 8.879, 5.333], [7.663, 6.742, 11.633], [8.918, 4.305, 6.322], [8.005, 4.257, 14.452], [3.864, -0.223, 25.854], [10.484, 6.774, 24.39], [6.35, 1.525, 24.09], [9.013, 4.792, 21.78], [6.348, 5.024, 24.097], [3.549, 1.774, 15.883], [4.798, 6.787, 18.405], [5.008, -0.318, 22.28], [9.092, 1.551, 16.783], [2.298, 6.794, 22.149], [1.099, 8.523, 24.098], [2.229, -0.334, 18.472], [1.097, 5.025, 24.104], [0.838, 6.682, 20.541], [7.54, 8.951, 16.19], [2.571, 1.525, 25.482], [6.24, -0.316, 20.62], [9.113, 3.273, 25.859], [9.074, 1.53, 23.895], [2.304, 8.173, 20.052], [10.337, -0.234, 22.309], [3.827, 1.532, 23.898], [7.949, 0.097, 21.522], [10.484, 3.275, 24.387], [3.83, 1.597, 21.794], [5.32, 1.53, 20.361], [3.473, 8.578, 18.353], [9.389, 1.574, 21.707], [6.349, 8.524, 24.095], [9.908, 6.772, 22.191], [10.322, 3.27, 22.332], [3.825, 8.523, 23.902], [3.862, 3.274, 25.857], [9.071, 5.024, 23.902], [2.57, 5.023, 25.487], [3.516, 8.432, 21.771], [4.909, 6.835, 21.999], [8.978, 8.728, 21.84], [2.57, 8.523, 25.485], [1.089, -0.394, 20.048], [9.113, -0.223, 25.849], [9.111, 6.774, 25.86], [7.819, 8.523, 25.483], [10.408, 7.647, 15.677], [10.487, -0.225, 24.382], [6.672, 3.273, 25.908], [3.822, 5.024, 23.9], [7.821, 1.525, 25.479], [3.862, 6.774, 25.855], [5.237, -0.225, 24.384], [6.674, -0.224, 25.908], [1.422, 3.273, 25.914], [3.512, 4.98, 21.64], [7.819, 5.023, 25.485], [7.891, 3.01, 21.612], [6.372, 3.405, 20.324], [1.424, -0.224, 25.908], [1.421, 6.776, 25.918], [6.671, 6.775, 25.911], [2.298, 5.363, 20.086], [7.167, 8.248, 21.125], [10.208, 4.983, 20.278], [5.233, 3.274, 24.383], [9.073, 8.521, 23.9], [5.047, 3.324, 22.242], [7.333, 5.328, 20.77], [1.099, 1.526, 24.095], [5.234, 6.772, 24.384], [7.014, -0.397, 18.739], [6.075, 6.78, 20.162], [7.502, 7.293, 18.618], [2.656, 3.068, 21.272], [4.806, 8.733, 20.049], [0.914, 6.696, 16.792], [2.606, 7.391, 16.959], [4.761, 5.048, 17.628], [3.578, 0.091, 15.654], [9.489, 4.275, 13.78], [0.933, 5.037, 16.326], [7.776, 2.448, 19.08], [4.922, 4.927, 20.169], [9.996, 10.022, 15.527], [1.054, 4.79, 12.05], [3.3, 4.124, 17.817], [4.971, 5.282, 15.954], [7.263, 3.019, 13.708], [1.33, 3.516, 19.136], [7.99, 3.999, 16.043], [7.694, 2.516, 17.225], [6.208, 4.034, 18.168], [2.591, -0.078, 21.417], [10.819, 6.771, 18.468], [10.565, 1.302, 20.126], [9.696, 9.403, 17.823], [10.241, 8.567, 20.336], [6.374, 1.609, 16.637], [4.458, 9.706, 16.992], [10.151, 3.608, 12.146], [4.404, 10.159, 14.04], [7.984, 8.867, 17.85]]}, "run_times": ["melt and quench of 2 cells with the learned potential PET-MAD, 64 runs (172 atoms): 2,232 to 5,396 s each on 4 vCPUs (AMD EPYC, Intel Xeon).", "r²SCAN relaxation, 128 runs (172 atoms): 120 to 1,000 s each on 16 vCPUs (AMD EPYC, Intel Xeon).", "HSE06 single point, 4 runs (172 atoms): 479 to 562 s each on 16 vCPUs (AMD EPYC)."]}